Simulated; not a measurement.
{"formula": "ZnSe2O5", "space_group": "C2/c", "property": "electronic permittivity and Born charges", "method": {"name": "HSE06 perturbation theory, with the ions held, on the structure from r²SCAN", "program": "dft", "known_error": "In our tests of HSE06 on 19 crystals without moments, the electronic permittivity was typically 2% from the measured one, and at worst 35% too low."}, "notes": ["The indices and the reflectance, at normal incidence, hold well below the gap and above the vibrations, and the polarisability is by Clausius and Mossotti's relation. A single permittivity is a mean over directions, and the single index and the reflectance follow from the mean electronic permittivity. The principal indices are listed lowest first, and the birefringence is their spread.", "Tensors have x along a and y in the plane of a and b, and a Born tensor is that of the atom at its site's listed position, with a row for each direction of the field. An element's sites are numbered in the structure's order.", "The structure's stability wasn't tested in HSE06.", "The remaining notes are on the crystal's structure and ground state.", "The gap in r²SCAN is typically 20 to 30% too narrow, by our tests."], "structure": {"cell": {"a": 7.96, "b": 10.628, "c": 5.749, "beta": 118.08}, "sites": [["Zn", "4e", 0, 0.0795, 0.25], ["Se", "8f", 0.1524, 0.3566, 0.1242], ["O", "4e", 0, 0.4227, 0.25], ["O", "8f", 0.1481, 0.0663, 0.6627], ["O", "8f", 0.1908, 0.2091, 0.2336]], "relaxed_in": "r²SCAN", "starting_structure": "a guess, made by putting other elements into another crystal's structure, and relaxing or resizing it with learned potentials"}, "values": {"electronic_permittivity": 3.56, "refractive_index": 1.89, "principal_refractive_indices": [1.753, 1.891, 2.007], "birefringence": 0.254, "reflectance_below_the_gap": 0.094, "electronic_polarisability_Å3_per_formula_unit": 11.8, "electronic_permittivity_tensor": [[4.02, 0, -0.05], [0, 3.57, 0], [-0.05, 0, 3.08]], "born_charges_e": [{"site": "Zn", "mean": 2.71, "tensor": [[2.65, 0, 0.38], [0, 3.0, 0], [-0.02, 0, 2.48]]}, {"site": "Se", "mean": 2.98, "tensor": [[3.81, -0.65, -0.01], [0.09, 3.09, 0.24], [-0.06, 0.48, 2.05]]}, {"site": "O1", "mean": -2.08, "tensor": [[-3.99, 0, 1.58], [0, -1.19, 0], [0.47, 0, -1.05]]}, {"site": "O2", "mean": -1.78, "tensor": [[-1.88, -0.82, -1.02], [-0.8, -1.69, -0.62], [-0.33, -0.27, -1.78]]}, {"site": "O3", "mean": -1.51, "tensor": [[-1.26, 0.24, 0.05], [-0.19, -2.31, 0.58], [0.17, -0.15, -0.97]]}]}, "ground_state": {"method": "r²SCAN", "program": "dft", "energy_above_hull_meV_per_atom": 7, "magnetic_order": "none"}, "notes_on_the_results": {"notes": ["The remaining notes are on the crystal's structure and ground state.", "The crystal lies 7 meV per atom above another structure of this formula, one from the Materials Project in space group Pbcn."]}, "run_times": {"this_property": ["HSE06 single point (16 atoms, 12 k-points): 11 s on 16 vCPUs (Intel Xeon).", "HSE06 DFPT permittivity and Born charges with their ground state (16 atoms, 12 k-points, further k-points of its own for the field's response): 45 s on 16 vCPUs (AMD EPYC).", "Together these used 15 vCPU-minutes."]}}